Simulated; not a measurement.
{"formula": "CdGaPS", "space_group": "R3m", "property": "point defect", "of": {"defect": "P on S's site"}, "method": {"name": "r²SCAN supercell at one k-point, searched from several starting structures in PBEsol, corrected for its size, and set against HSE06's band edges", "program": "VASP 6.6.1, with our DFT code for the band edges and the permittivity, and pydefect 0.10.1 for the correction", "known_error": "This sort of defect wasn't checked systematically, but donors' levels deeper than 0.1 eV were 0.4 eV from measured ones on average, and anion vacancies' 0.6 eV, and localised holes were up to 0.8 eV too deep; formation energies were 0.5 eV off for Schottky and Frenkel pairs, nearly all in halides, and a like calculation of neutral oxygen vacancies was 0.8 eV off."}, "notes": ["Charges from +1 to −1 were calculated, in a supercell of 48 atoms whose images lie 10.6 Å apart. There, at one mean-value k-point, away from Γ, VASP relaxed eleven defect structures with PBEsol, and then, with r²SCAN, the best at each charge that the defect held. A relaxation stops, often at its first step in the second functional, once it is predicted to gain under 4 meV more in the first or 8 meV in the second, and that gain is counted. One that runs out of steps may have up to 50 meV left. The size correction (after Kumagai and Oba) uses a static permittivity of 10.5 to 10.6 by axis.", "Only the nearest neighbours are listed, so longer bonds may be left out.", "The remaining notes are on the crystal's structure and ground state.", "The gap in r²SCAN is typically 20 to 30% too narrow, by our tests."], "caution": "Some of these results are doubtful; see the notes after them.", "structure": {"cell": {"a": 3.949, "c": 19.997}, "sites": [["Cd", "3a", 0, 0, 0], ["Ga", "3a", 0, 0, 0.4949], ["P", "3a", 0, 0, 0.1261], ["S", "3a", 0, 0, 0.6112]], "relaxed_in": "r²SCAN", "starting_structure": "a calculated one, made by putting other elements into a structure from the Materials Project or the Crystallography Open Database and relaxing it with the learned potential PET-OMat"}, "values": {"host_band_gap_eV": 2.13, "stable_charges": [0, -1], "further_charges_may_be_stable": true, "transition_levels": [{"charges": "0/-1", "above_valence_band_eV": 0.62, "below_conduction_band_eV": 1.51, "kind": "hole localised at the defect"}], "formation_energy_with_fermi_level_at_valence_band_top_eV": {"+1": 1.25, "0": 1.05, "-1": 1.67}, "formation_energy_with_fermi_level_in_mid_gap_eV": 0.6, "growth_for_these_energies": {"favours_the_defect": "most", "chemical_potentials_from_elements_at_0_K_eV": {"P": -0.27, "S": -1.55}, "in_equilibrium_with": ["the phases into which the crystal would decompose, in its place", "solid CdS from the Materials Project", "solid CdP₂ from the Materials Project", "solid Cd₃P₂ from the Materials Project"]}, "opposite_growth": {"chemical_potentials_from_elements_at_0_K_eV": {"P": -0.69, "S": -1.19}, "in_equilibrium_with": ["the phases into which the crystal would decompose, in its place", "solid GaP from the Materials Project", "solid GaS from the Materials Project"], "adds_to_formation_energy_eV": 0.78}, "unpaired_electrons": {"0": 1, "-1": 0}}, "ground_state": {"method": "r²SCAN", "program": "our DFT code", "energy_above_hull_meV_per_atom": 39, "magnetic_order": "none"}, "notes_on_the_results": {"notes": ["Aligned by the mean electrostatic potential, HSE06's valence-band top lies 0.29 eV below r²SCAN's, and its conduction-band bottom 0.17 eV above r²SCAN's, whose gap is 1.67 eV with the supercell's settings. Unless it is said below, a deep level stays put while those edges move, so its depth changes by that edge's shift.", "At the level (0/−1) the hole is localised on a single P (one with 3 Cd and 1 Ga neighbours). Its energy is taken from the orbital that it empties, in the distorted cell with that orbital filled, since r²SCAN would spread it out, and moves with the valence-band top from r²SCAN to HSE06. In our tests holes that spread this far over their neighbours came out 0.2 to 0.3 eV too deep in a cell of the usual size. It isn't known whether the defect can turn positive, since no starting structure put a second hole into the first one's distortion.", "At a charge of −1, it has 1 Ga at 2.28 Å and 3 Cd at 2.46 Å, where S had 1 Ga at 2.33 Å and 3 Cd at 2.54 Å. At a charge of 0 the defect has the localised hole. 36% of its orbital is on one P, with 11% on one Cd and 6% on one S nearby. The P's bond to Ga, of 2.28 Å, lengthens by 0.03 Å, and its 3 bonds to Cd, of 2.46 Å, lengthen by between 0.04 and 0.12 Å.", "At a charge of +1 it or the atoms near it can rearrange, but the best such structure that was found misses being stable by 0.21 eV where it comes nearest: it has 1 S at 2.23 Å, 1 Ga at 2.38 Å and 2 Cd at 2.54 to 2.62 Å, where S had 1 Ga at 2.33 Å and 3 Cd at 2.54 Å (of which 1 Cd is now 2.95 Å away), and lies 0.8 Å off the site, and one S atom has moved 1.0 Å towards the defect's site.", "These energies put the crystal 39 meV per atom above its competing phases of other formulas, so it is taken as level with them, which narrows the chemical potentials' range or fixes them.", "The following capture's numbers are only for information, and aren't settled, since the carrier is loosely trapped, and in GaN such a one's emission came out 0.8 eV too low. At a charge of 0 the defect can capture an electron from the conduction-band bottom, which frees 1.51 eV. The atoms then move, by 3.3 amu^½ Å in mass-weighted distance, and give 0.28 eV to phonons, so the emission peaks at 1.23 eV. Of that relaxation, 0.08 eV is the correction for the cell's size, mostly for the ions' polarisation beyond it. The motion and its forces are only those within the cell. By the forces that set off that motion, the phonons' mean energy is 26 meV, and so the Huang–Rhys factor is 11. That makes the band 0.20 eV wide at half its height in the cold, and 0.29 eV at 300 K. The two states' parabolas cross 1.4 eV up, which is the classical barrier to capture without light. Any error in HSE06's gap passes into these energies.", "With the Fermi level less than 0.46 eV below the conduction-band bottom its energy is below zero, so it would form until it had pushed the Fermi level back."]}, "run_times": {"this_property": ["Our DFT code, r²SCAN single point (4 atoms, 108 k-points): 5 s on 4 vCPUs (AMD EPYC).", "Our DFT code, HSE06 single point (4 atoms, 108 k-points): 11 s on 16 vCPUs (AMD EPYC).", "Our DFT code, r²SCAN single point with band energies (4 atoms, 256 k-points, bands at 4 k-points): 8 s on 4 vCPUs (AMD EPYC).", "Our DFT code, r²SCAN DFPT Γ-point phonons, permittivity and Born charges with their ground state (4 atoms, 196 k-points, 784-point k-mesh for the density and further k-points of its own for the field's response): 95 s on 4 vCPUs (AMD EPYC).", "pydefect, finite-size charge corrections, 17 runs: 2 to 3 s each on 4 vCPUs, summing to 39 s.", "Its runs, timed or not, include those on the perfect crystal, and any on an element, but not those behind its hull of competing phases."]}}